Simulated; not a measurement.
{"formula": "HfFeGa5", "space_group": "P4/mmm", "property": "plasma frequency and Fermi velocity", "method": {"name": "r²SCAN", "program": "The DFT code and BoltzTraP2 26.3.1", "known_error": "In our tests on 28 metals, its plasma frequencies missed the measured ones by 13% in the median and were mostly too high, most of all in the magnets Fe and FeSn, at 1.7 and 2.6 times the measured."}, "notes": ["BoltzTraP2 interpolated the bands from 625 irreducible k-points. The sums over the Fermi surface are at 300 K, without spin–orbit coupling. The plasma frequency is Drude's, unscreened. All electrons are taken to have one mean free path λ, which isn't calculated. Correlations that make electrons heavier are left out.", "These are the figures of the magnetic order that is given, and can change much with that order.", "The remaining notes are on the crystal's structure and ground state.", "r²SCAN puts the magnetic metals Cr, Fe and Co too low in energy beside many of their compounds, so one that has been made can seem unstable, most of all where that element is among its competing phases.", "r²SCAN can give a metal moments that are too large, or that the real one lacks, and can choose the wrong order."], "structure": {"cell": {"a": 4.097, "c": 6.656}, "sites": [["Hf", "1a", 0, 0, 0], ["Fe", "1b", 0, 0, 0.5], ["Ga", "1c", 0.5, 0.5, 0], ["Ga", "4i", 0, 0.5, 0.3032]], "relaxed_in": "r²SCAN", "starting_structure": "a calculated one from the Alexandria database"}, "values": {"plasma_frequency_eV": 3.72, "rms_fermi_velocity_1e5_m_per_s": 4.85, "resistivity_times_mean_free_path_1e-16_ohm_m2": 18.6, "lowest_plasma_frequency_eV": 3.16, "highest_plasma_frequency_eV": 3.98, "resistivity_times_mean_free_path_along_best_axis_1e-16_ohm_m2": 16.5, "resistivity_times_mean_free_path_along_worst_axis_1e-16_ohm_m2": 25.0}, "ground_state": {"method": "r²SCAN", "program": "dft", "energy_above_hull_meV_per_atom": 13, "magnetic_order": "antiferromagnetic"}, "notes_on_the_results": {"notes": ["The plasma frequency is 3.98 eV in the ab plane and 3.16 along c, with a root mean square of 3.72. On their own k-mesh, these sums have 0.36 states per eV and atom at the Fermi level.", "The resistivity times λ is 16.5 × 10⁻¹⁶ Ω m² in the ab plane and 25.0 along c, with a harmonic mean of 18.6."]}, "run_times": {"this_property": ["r²SCAN single point with band energies, 7 runs (14 atoms, 392 k-points, spin-polarised): from 19 s (bands at 46 k-points) to 77 s (bands at 320 k-points) on 16 vCPUs (AMD EPYC), summing to 6.3 min.", "BoltzTraP2, band interpolation and Boltzmann transport, 4 runs (14 atoms, 10 bands): from 5 s (46 irreducible k-points) to 12 s (264 irreducible k-points) on 4 vCPUs (Intel Xeon), summing to 34 s.", "Together these used 1.7 vCPU-hours."]}}